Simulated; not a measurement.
{"material": "amorphous SiO₂/largely crystalline HfO₂ with an oxide layer of 75% Pb and 25% Ta", "family": "dipole layers between amorphous silica and largely crystalline hafnia", "design": {"dopant": "Pb", "codopant": "Ta", "share": 25}, "added_cations_1e14_per_cm2": {"Pb": 5.44, "Ta": 1.81}, "method": "Learned potentials made this structure. NEP89 quenched the two films, and PET-MAD relaxed them, and then, with every mass set to 25 u, melted the middle of the stack at 5000 K, held it at 3200 K for 4.5 ps, cooled it to 1400 K in 9 ps and then to 100 K, and relaxed it. r²SCAN at 500 eV (PAW, Γ point, dipole correction) then relaxed it for up to 12 steps, towards 0.12 eV/Å. Atoms tagged 0 stayed where the potentials put them, and those tagged 2 moved as one body. The undoped stacks' and crystalline oxides' values were calculated beforehand in the DFT code, with the same PAW files. A threshold shift is the vacuum step of a blank, which is the same stack with a layer of HfO₂, less this stack's.", "check_against_measurements": "This method missed its check: for six elements, differences between mean shifts were 0.32 V off, where 0.25 was allowed and predicting no change gives 0.44. That supports a large change's direction, and not its size. The other quantities are unchecked. No measured shift was compared for Pb.", "limits": "There is no silicon channel, gate metal or fixed charge, and the layer was put at the interface by hand. The potentials have no explicit long-range electrostatics. PET-MAD's energies favour large dipoles more than r²SCAN's do, so it probably exaggerates differences between layers. The slab's free faces can set its gap. The melt's height is fixed by an assumed volume for each oxide, which the added thickness mostly repeats.", "note": "This is one small glass. Its step scatters from glass to glass by 0.6 to 1.2 V, depending on the layer, so only the mean of many is a prediction. A state's shares are as the DFT code divides it among the atoms, and another division would give other shares.", "zero_of_the_shifts": "The blank only adds HfO₂ to HfO₂, which should shift nothing, yet its vacuum step lies 0.26 ± 0.05 V from that of the stack with no layer, for an unknown cause. So the zero of these shifts is unsure by about that much, and those from the blank were mostly more negative than the measured ones.", "threshold_shift_of_all_cells_V": {"mean": -0.718, "standard_error": 0.073, "cells": 128, "mean_from_the_stack_with_no_layer": -0.453}, "r2SCAN": {"vacuum_step_hafnia_less_silica_eV": -1.64, "slab_gap_eV": 3.494, "highest_filled_state_shares": {"O": 0.72, "Si": 0.03, "Hf": 0.0, "Pb": 0.24, "Ta": 0.0}, "lowest_empty_state_shares": {"O": 0.41, "Si": 0.0, "Hf": 0.57, "Pb": 0.01, "Ta": 0.01}, "threshold_shift_V": 0.091, "largest_force_left_eV_per_angstrom": 0.113, "dopants": {"Pb": {"effective_coordination_number": 3.61, "oxygen_bond_angstrom": 2.393, "share_of_its_oxygens_on_Si": 0.53, "share_of_its_oxygens_on_Hf": 0.53}, "Ta": {"effective_coordination_number": 4.33, "oxygen_bond_angstrom": 1.899, "share_of_its_oxygens_on_Si": 0.11, "share_of_its_oxygens_on_Hf": 0.78}}, "Si_O_Si_bridges": 43, "oxygens_on_one_Si": 10, "O_O_bonds": 0}, "structure_from_the_learned_potentials": {"cell_angstrom": [10.5, 10.5, 30.0], "elements": "O O Si O O O O O O O Si O O O Si Si O O Si Si O O Si Si O O Si O Si Si O Si Si Si Si Si O Si Si O Si O Si O O O O O Si O O O O O O Si O O O O O O O Si O O Si O O O O O Hf O O Hf O O O O O Hf Hf Hf O Hf O O O O Hf O O O Hf O O Hf Hf O O O O O O O Hf O O O Hf Hf Hf O O O O O O O O Hf O O O Hf Hf Hf O Hf O Hf O O Hf O O O O Hf Hf Hf O O O Pb Pb Pb O O Pb O O Ta Pb O O O O Pb Ta O O", "tags": "0101110100101101000010010111110001110000000001010000111101111101111110002112122122111122222122111122112112122111211221212211211212222112112212211111111111111111111", "positions_angstrom": [[8.918, 8.432, 8.474], [1.968, 9.181, 17.528], [9.775, 1.052, 7.24], [8.093, 10.061, 10.294], [9.654, 7.81, 10.962], [5.697, 0.246, 11.121], [4.837, 8.443, 8.072], [6.056, 8.693, 14.036], [6.283, 1.078, 8.688], [0.777, 1.049, 6.653], [4.899, 7.765, 13.299], [5.702, 6.305, 5.644], [0.375, 9.848, 10.221], [5.014, 6.611, 10.069], [7.134, 6.383, 6.516], [0.192, 1.868, 14.782], [3.78, 4.45, 5.389], [2.109, 9.531, 5.528], [1.842, 8.138, 6.37], [5.511, 2.351, 8.042], [3.813, 7.338, 14.382], [2.535, 3.349, 7.342], [4.111, 5.93, 6.04], [7.937, 3.74, 10.5], [6.579, 3.515, 7.82], [5.106, 9.832, 16.317], [0.587, 0.975, 9.989], [1.576, 6.461, 11.121], [6.313, 8.954, 15.636], [9.397, 9.078, 9.943], [4.159, 5.885, 7.663], [8.142, 3.76, 7.542], [2.794, 3.078, 8.912], [10.464, 3.204, 12.06], [2.278, 5.004, 11.126], [0.421, 7.326, 11.935], [8.94, 2.442, 6.941], [2.239, 0.499, 6.226], [9.228, 8.556, 6.884], [8.087, 7.658, 6.114], [5.133, 6.892, 8.507], [8.111, 5.044, 6.516], [3.501, 2.99, 6.078], [4.367, 2.756, 9.111], [4.866, 2.257, 6.568], [0.072, 1.791, 11.276], [2.849, 6.98, 5.721], [6.602, 4.638, 10.922], [3.508, 9.333, 8.402], [3.264, 0.193, 7.508], [6.653, 6.576, 8.058], [2.259, 8.384, 7.938], [1.098, 8.479, 12.787], [7.707, 4.409, 14.821], [1.366, 4.004, 12.012], [4.192, 10.112, 11.37], [0.204, 7.961, 6.426], [2.29, 4.416, 9.625], [7.52, 2.169, 10.649], [3.847, 4.919, 11.61], [4.358, 8.645, 12.073], [10.16, 2.853, 13.585], [8.663, 4.085, 9.052], [6.924, 0.718, 10.171], [3.526, 9.779, 9.922], [10.304, 6.293, 13.071], [5.3, 5.581, 11.284], [1.904, 1.778, 9.448], [3.333, 0.672, 19.115], [9.102, 10.183, 6.631], [2.8, 1.732, 5.296], [9.939, 0.973, 8.86], [10.327, 8.017, 24.278], [6.887, 6.309, 19.218], [6.398, 0.918, 18.837], [6.827, 2.769, 24.28], [1.192, 3.085, 20.2], [1.58, 4.062, 24.652], [3.327, 1.294, 22.891], [10.112, 4.288, 18.202], [10.325, 9.268, 22.694], [3.327, 2.768, 24.278], [3.195, 2.045, 20.709], [10.265, 7.335, 20.801], [8.718, 5.78, 21.075], [6.125, 4.02, 15.993], [8.577, 1.623, 24.704], [3.327, 6.545, 22.892], [6.828, 6.544, 22.892], [8.575, 9.312, 24.652], [8.577, 5.432, 23.18], [0.048, 6.532, 19.084], [10.328, 6.546, 22.888], [1.576, 1.621, 24.702], [10.281, 1.626, 20.589], [1.658, 8.53, 20.34], [0.874, 4.469, 15.445], [8.321, 4.645, 19.313], [3.327, 8.018, 24.279], [5.076, 1.622, 24.704], [6.399, 7.531, 16.409], [3.556, 2.292, 17.058], [10.326, 1.295, 22.892], [1.626, 0.674, 21.12], [1.755, 2.038, 15.131], [5.078, 6.872, 24.704], [5.018, 5.026, 19.298], [6.826, 9.267, 22.696], [10.326, 4.019, 22.698], [9.581, 2.279, 15.923], [6.802, 7.474, 20.837], [5.013, 0.981, 17.446], [6.828, 8.017, 24.279], [1.577, 5.94, 21.118], [9.36, 6.4, 15.894], [5.073, 4.062, 24.653], [8.573, 4.064, 24.654], [8.532, 0.606, 21.114], [6.827, 1.295, 22.892], [0.132, 0.444, 18.992], [8.579, 6.871, 24.704], [5.077, 0.181, 23.179], [3.611, 3.699, 19.734], [6.139, 2.072, 16.195], [3.327, 4.018, 22.694], [1.438, 4.901, 19.233], [6.919, 1.786, 20.496], [1.576, 0.182, 23.177], [5.068, 5.969, 21.159], [5.077, 5.432, 23.18], [5.076, 9.312, 24.652], [8.575, 0.183, 23.179], [6.826, 4.017, 22.696], [4.153, 4.143, 15.082], [3.405, 7.419, 20.868], [1.575, 9.312, 24.65], [7.689, 4.3, 17.388], [6.471, 3.684, 19.775], [3.327, 9.266, 22.695], [10.327, 2.768, 24.28], [9.43, 4.31, 16.264], [1.576, 5.432, 23.18], [1.576, 6.872, 24.704], [3.22, 0.498, 12.256], [2.349, 4.734, 17.468], [2.195, 9.978, 13.973], [8.055, 0.912, 14.47], [4.017, 7.18, 16.747], [10.362, 0.352, 14.358], [5.134, 5.141, 17.327], [8.131, 6.431, 13.815], [5.676, 6.462, 12.61], [5.038, 1.373, 21.177], [1.767, 10.02, 19.078], [1.015, 6.725, 14.964], [9.149, 4.032, 11.544], [3.342, 6.389, 19.21], [5.084, 8.436, 20.487], [8.568, 8.313, 20.426], [8.544, 7.91, 17.435], [2.658, 3.564, 16.006], [7.773, 9.644, 15.796], [8.777, 2.9, 20.17]]}, "structure_after_r2SCAN": {"cell_angstrom": [10.5, 10.5, 30.0], "elements": "O O Si O O O O O O O Si O O O Si Si O O Si Si O O Si Si O O Si O Si Si O Si Si Si Si Si O Si Si O Si O Si O O O O O Si O O O O O O Si O O O O O O O Si O O Si O O O O O Hf O O Hf O O O O O Hf Hf Hf O Hf O O O O Hf O O O Hf O O Hf Hf O O O O O O O Hf O O O Hf Hf Hf O O O O O O O O Hf O O O Hf Hf Hf O Hf O Hf O O Hf O O O O Hf Hf Hf O O O Pb Pb Pb O O Pb O O Ta Pb O O O O Pb Ta O O", "tags": "0101110100101101000010010111110001110000000001010000111101111101111110002112122122111122222122111122112112122111211221212211211212222112112212211111111111111111111", "positions_angstrom": [[8.918, 8.432, 8.474], [2.434, 9.054, 17.76], [9.775, 1.052, 7.24], [8.098, 10.074, 10.289], [9.678, 7.842, 10.986], [5.704, 0.256, 11.117], [4.837, 8.443, 8.072], [6.177, 8.644, 14.118], [6.283, 1.078, 8.688], [0.777, 1.049, 6.653], [4.986, 7.774, 13.363], [5.702, 6.305, 5.644], [0.378, 9.873, 10.233], [5.018, 6.637, 10.075], [7.134, 6.383, 6.516], [0.383, 1.904, 14.735], [3.78, 4.45, 5.389], [2.109, 9.531, 5.528], [1.842, 8.138, 6.37], [5.511, 2.351, 8.042], [3.927, 7.298, 14.455], [2.535, 3.349, 7.342], [4.111, 5.93, 6.04], [7.932, 3.754, 10.504], [6.579, 3.515, 7.82], [5.344, 9.715, 16.48], [0.58, 1.0, 9.998], [1.598, 6.502, 11.082], [6.496, 8.84, 15.71], [9.402, 9.093, 9.946], [4.159, 5.885, 7.663], [8.142, 3.76, 7.542], [2.794, 3.078, 8.912], [10.474, 3.245, 12.057], [2.3, 5.045, 11.096], [0.462, 7.356, 11.935], [8.94, 2.442, 6.941], [2.239, 0.499, 6.226], [9.228, 8.556, 6.884], [8.087, 7.658, 6.114], [5.133, 6.892, 8.507], [8.111, 5.044, 6.516], [3.501, 2.99, 6.078], [4.367, 2.756, 9.111], [4.866, 2.257, 6.568], [0.051, 1.834, 11.27], [2.849, 6.98, 5.721], [6.599, 4.652, 10.922], [3.508, 9.333, 8.402], [3.264, 0.193, 7.508], [6.653, 6.576, 8.058], [2.259, 8.384, 7.938], [1.169, 8.48, 12.804], [7.95, 4.266, 14.971], [1.366, 4.048, 11.96], [4.207, 10.122, 11.378], [0.204, 7.961, 6.426], [2.332, 4.444, 9.605], [7.516, 2.184, 10.648], [3.853, 4.974, 11.635], [4.409, 8.715, 12.195], [10.265, 2.919, 13.609], [8.663, 4.085, 9.052], [6.927, 0.73, 10.171], [3.548, 9.729, 9.939], [10.382, 6.295, 13.074], [5.316, 5.618, 11.295], [1.9, 1.794, 9.456], [3.662, 0.574, 19.314], [9.102, 10.183, 6.631], [2.8, 1.732, 5.296], [9.939, 0.973, 8.86], [10.649, 7.849, 24.471], [7.207, 6.165, 19.394], [6.63, 0.797, 19.004], [7.148, 2.601, 24.473], [1.52, 2.926, 20.391], [1.901, 3.894, 24.845], [3.648, 1.126, 23.084], [10.432, 4.144, 18.34], [10.647, 9.101, 22.887], [3.648, 2.6, 24.471], [3.521, 1.911, 20.918], [10.579, 7.158, 20.992], [9.022, 5.602, 21.27], [6.413, 3.912, 16.186], [8.899, 1.456, 24.898], [3.648, 6.377, 23.086], [7.15, 6.376, 23.085], [8.897, 9.144, 24.845], [8.899, 5.264, 23.373], [0.358, 6.345, 19.29], [10.649, 6.378, 23.082], [1.897, 1.454, 24.896], [10.596, 1.456, 20.763], [1.992, 8.367, 20.545], [1.148, 4.458, 15.575], [8.667, 4.493, 19.476], [3.649, 7.85, 24.472], [5.398, 1.454, 24.897], [6.569, 7.38, 16.426], [3.672, 2.024, 17.059], [10.648, 1.127, 23.085], [1.955, 0.507, 21.306], [1.968, 2.07, 14.981], [5.399, 6.704, 24.897], [5.35, 4.873, 19.471], [7.148, 9.1, 22.889], [10.648, 3.851, 22.891], [9.866, 2.242, 15.979], [7.124, 7.294, 21.037], [5.212, 0.842, 17.612], [7.15, 7.849, 24.472], [1.907, 5.761, 21.31], [9.54, 6.303, 15.952], [5.394, 3.895, 24.846], [8.895, 3.896, 24.847], [8.851, 0.462, 21.299], [7.149, 1.127, 23.086], [0.478, 0.274, 19.171], [8.901, 6.704, 24.898], [5.398, 0.014, 23.372], [3.955, 3.52, 19.884], [6.372, 1.98, 16.452], [3.648, 3.85, 22.887], [1.771, 4.722, 19.391], [7.227, 1.636, 20.641], [1.897, 0.014, 23.37], [5.384, 5.786, 21.351], [5.398, 5.264, 23.373], [5.398, 9.144, 24.846], [8.897, 0.015, 23.372], [7.148, 3.849, 22.889], [4.452, 4.04, 15.264], [3.716, 7.223, 21.049], [1.896, 9.145, 24.843], [8.001, 4.228, 17.551], [6.811, 3.536, 19.94], [3.649, 9.099, 22.888], [10.649, 2.6, 24.473], [9.734, 4.254, 16.402], [1.898, 5.264, 23.373], [1.897, 6.704, 24.898], [3.211, 0.536, 12.21], [2.647, 4.514, 17.615], [2.316, 9.993, 13.961], [8.244, 0.852, 14.652], [4.174, 6.982, 16.84], [10.536, 0.394, 14.3], [5.43, 5.024, 17.516], [8.236, 6.239, 13.863], [5.736, 6.5, 12.603], [5.366, 1.252, 21.388], [2.121, 9.875, 19.301], [1.168, 6.718, 14.923], [9.125, 4.05, 11.58], [3.643, 6.208, 19.38], [5.394, 8.248, 20.68], [8.885, 8.14, 20.669], [8.643, 7.702, 17.523], [2.909, 3.43, 16.078], [7.975, 9.49, 15.875], [9.112, 2.729, 20.3]]}, "run_times": ["melt and quench of 2 cells with the learned potential PET-MAD, 64 runs (163 atoms): 2,686 to 6,185 s each on 4 vCPUs (AMD EPYC).", "r²SCAN relaxation, 128 runs (163 atoms): 104 to 767 s each on 16 vCPUs (AMD EPYC, Intel Xeon).", "HSE06 single point, 4 runs (163 atoms): 394 to 766 s each on 16 vCPUs (AMD EPYC, Intel Xeon)."]}